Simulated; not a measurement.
{"formula": "La2RhGe2", "space_group": "C2/m", "property": "relaxed structure and formation energy", "method": {"name": "r²SCAN", "program": "dft", "known_error": "On alloys and other crystals with few anions or none in our tests, it missed measured formation enthalpies by 0.05 eV per atom and volumes by 1.5% on average. Its competing phases and elements may have used one too. Put on one zero, their energies agreed within 0.13 meV per atom in nine of ten, but about one magnetic run in fifty ended in another state."}, "notes": ["A learned potential took the relaxation's first steps, and DFT finished it. No distortion of lower symmetry was looked for, except any that an order of spins or orbitals brings, so the crystal may be unstable against one.", "The hull is built from a list of measured and predicted phases of these elements, in the same method. Most of those were relaxed by a learned potential and then loosely by DFT, which in a few left the potential's cell as it was.", "In our tests the cohesive energies of 22 transition metals missed by 0.4 eV per atom on average, and a compound carries its elements' errors in proportion.", "The states at the Fermi level are averaged over about 0.1 eV.", "A label such as La1 counts that element's sites, in the structure's order.", "The formation energy is relative to double hcp La, fcc Rh and diamond Ge."], "caution": "Some of these results are doubtful; see the notes after them.", "structure": {"cell": {"a": 11.28, "b": 4.295, "c": 11.374, "beta": 118.09}, "sites": [["La", "4i", 0.0963, 0, 0.3899], ["La", "4i", 0.2918, 0, 0.8569], ["Rh", "4i", 0.446, 0, 0.1965], ["Ge", "4i", 0.0453, 0, 0.9182], ["Ge", "4i", 0.3863, 0, 0.3876]], "relaxed_in": "r²SCAN", "before_relaxation": {"source": "a calculated one from the Alexandria database", "space_group": "C2/m", "cell": {"a": 11.251, "b": 4.333, "c": 11.385, "beta": 118.53}, "sites": [["La", "4i", 0.0958, 0, 0.3907], ["La", "4i", 0.2924, 0, 0.8552], ["Rh", "4i", 0.4437, 0, 0.1939], ["Ge", "4i", 0.0464, 0, 0.919], ["Ge", "4i", 0.3837, 0, 0.3868]]}}, "values": {"formation_energy_eV_per_atom": -0.968, "energy_above_hull_meV_per_atom": 16, "cohesive_energy_eV_per_atom": 5.18, "band_gap_eV": 0.0, "states_at_fermi_level_per_eV_per_atom": 0.65, "unenhanced_sommerfeld_coefficient_mJ_per_K2_per_mol_of_atoms": 1.54, "density_g_per_cm3": 7.19, "volume_Å3_per_atom": 24.3, "magnetic_order": "none", "dimensions_of_bonding": 3, "is_polar": false, "nearest_neighbours_Å": {"Ge–Ge": 2.51, "Rh–Ge": 2.54, "La–Rh": 2.97, "La–Ge": 3.09}, "neighbours": {"La1": "2 Rh at 2.97 Å, 6 Ge at 3.09 to 3.28 Å and 4 La (2 at 3.84, 1 at 3.93 and 1 at 4.01 Å)", "La2": "7 Ge at 3.17 to 3.38 Å, 4 Rh (2 at 3.26, 1 at 3.29 and 1 at 3.41 Å) and 1 La at 3.93 Å", "Rh": "3 Ge (2 at 2.54 and 1 at 2.56 Å) and 6 La at 2.97 to 3.41 Å", "Ge1": "1 Ge at 2.51 Å, 2 Rh at 2.54 Å and 6 La at 3.09 to 3.38 Å", "Ge2": "1 Rh at 2.56 Å, 1 Ge at 2.63 Å (Rh–Ge–Ge 107°) and 7 La at 3.19 to 3.33 Å"}, "lowest_mixture_of_other_formulas": [{"formula": "La3Rh4Ge4", "space_group": "Immm", "share_of_atoms": 0.518, "formation_energy_eV_per_atom": -0.993, "structure_is_from": "the Materials Project"}, {"formula": "La4Ge3", "space_group": "I-43d", "share_of_atoms": 0.412, "formation_energy_eV_per_atom": -0.974, "structure_is_by_analogy": true}, {"formula": "La2RhGe3", "space_group": "P6/mmm", "share_of_atoms": 0.071, "formation_energy_eV_per_atom": -0.969, "structure_is_by_analogy": true}], "energy_above_that_mixture_meV_per_atom": 16}, "notes_on_the_results": {"notes": ["Learned potentials relaxed some other structures of this formula and put them higher, and DFT didn't calculate them, so one may still be lower.", "The relaxed crystal is itself among the listed phases, one from Alexandria.", "No lower state came from starting with parallel or opposed spins."]}, "run_times": {"relaxation_and_ground_state": ["The learned potential PET-MAD, first guess at the structure, which DFT may not use (10 atoms): 14 s on 4 vCPUs (AMD EPYC).", "r²SCAN single point, 4 runs (10 atoms): from 13 s (144 k-points, light settings) to 22 s (40 k-points, spin-polarised) on 4 vCPUs (AMD EPYC), summing to 66 s.", "r²SCAN single point, 9 runs: from 11 s (10 atoms, 128 k-points, spin-polarised, light settings) to 23 s (20 atoms, 72 k-points, spin-polarised, light settings) on 16 vCPUs (AMD EPYC), summing to 2.6 min.", "r²SCAN relaxation (10 atoms, 200 k-points, 7 steps): 27 s on 16 vCPUs (AMD EPYC).", "r²SCAN single point with band energies (10 atoms, 240 k-points, bands at 277 k-points): 28 s on 16 vCPUs (AMD EPYC).", "Together these used 62 vCPU-minutes."]}}